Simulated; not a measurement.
{"formula": "LiTiSi2O6", "space_group": "C2/c", "property": "band gap and magnetic moments under pressure", "method": {"name": "r²SCAN+U (U = 1.4 eV on Ti), from cells of slightly less and more volume with the shape and atoms relaxed, at 0 K", "program": "dft", "known_error": "In our tests of r²SCAN on nine mostly stiff crystals without moments, the gap's dE/d ln V was on average 1.0 eV from the measured one and its dE/dP 7 meV per GPa, though a soft crystal's error per GPa can be many times that, and those tests say nothing of a magnet's slopes."}, "notes": ["The remaining notes are on the crystal's structure and ground state.", "The measured crystal that matches it was made under high pressure, and may be only metastable at normal pressure.", "r²SCAN+U can choose the wrong magnetic order, or give one to a crystal that really has none.", "A U can give moments to a compound with one d electron that really has none, as it does the metal SrVO₃, and VO₂, whose ions really pair."], "caution": "The crystal's structure or ground state is in some doubt; see the notes after the results.", "structure": {"cell": {"a": 9.617, "b": 8.88, "c": 5.335, "beta": 109.93}, "sites": [["Li", "4e", 0, 0.2503, 0.25], ["Ti", "4e", 0, 0.5987, 0.25], ["Si", "8f", 0.1992, 0.088, 0.7266], ["O", "8f", 0.1193, 0.4159, 0.1586], ["O", "8f", 0.1255, 0.2513, 0.6559], ["O", "8f", 0.1433, -0.0079, 0.4498]], "relaxed_in": "r²SCAN+U (U = 1.4 eV on Ti)", "starting_structure": "a calculated one from the Materials Project"}, "values": {"gap_slope_with_pressure_meV_per_GPa": -20.4, "gap_slope_with_log_volume_eV": 2.45, "least_direct_gap_slope_with_log_volume_eV": 2.58, "log_moment_slope_with_log_volume": 0.09, "hydrostatic_bulk_modulus_GPa": 120}, "ground_state": {"method": "r²SCAN+U", "program": "dft", "energy_above_hull_meV_per_atom": 0, "band_gap_eV": 1.82, "magnetic_order": "ferromagnetic", "kind_of_order_is_decided_in_this_method": false}, "notes_on_the_results": {"notes": ["With 2% less and more volume (steps of 0.02 in ln V), and the shape and atoms relaxed, in the same magnetic order, the pressure changes by +2.45 and −2.35 GPa, which is a bulk modulus of 120 GPa. Each 1% of volume changes a by 0.43%, b by 0.34% and c by 0.31%, and the angles too.", "The r²SCAN+U gap changes by −48 meV when squeezed and by +50 meV when stretched, so dE/d ln V is 2.45 eV and dE/dP is −20.4 meV per GPa.", "The least direct gap changes by −51 meV when squeezed and by +52 meV when stretched, so its dE/d ln V is 2.58 eV and its dE/dP is −21.5 meV per GPa.", "The integral of the spin density's size, which is 0.11 μB per atom, changes by −0.17% when squeezed and by +0.19% when stretched, so d ln m/d ln V is 0.09. The net moment doesn't change.", "The remaining notes are on the crystal's structure and ground state.", "The magnetic order is undecided, since the lowest states are too close to rank with confidence."]}, "run_times": {"this_property": ["r²SCAN+U relaxation in a fixed cell, 9 runs (20 atoms, 175 k-points, spin-polarised): from 20 s (2 steps) to 68 s (6 steps) on 16 vCPUs, summing to 6.0 min.", "r²SCAN+U single point with band energies, 3 runs (20 atoms, 175 k-points, spin-polarised): from 17 s (bands at 60 k-points) to 20 s (bands at 61 k-points) on 16 vCPUs (AMD EPYC), summing to 57 s.", "Together these used 1.9 vCPU-hours."]}}